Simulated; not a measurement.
{"formula": "Sr4RhZn3", "space_group": "Pmm2", "property": "plasma frequency and Fermi velocity", "method": {"name": "r²SCAN", "program": "The DFT code and BoltzTraP2 26.3.1", "known_error": "In our tests on 28 metals, its plasma frequencies missed the measured ones by 13% in the median and were mostly too high, most of all in the magnets Fe and FeSn, at 1.7 and 2.6 times the measured."}, "notes": ["BoltzTraP2 interpolated the bands from 1045 irreducible k-points. The sums over the Fermi surface are at 300 K, without spin–orbit coupling. The plasma frequency is Drude's, unscreened. All electrons are taken to have one mean free path λ, which isn't calculated. Correlations that make electrons heavier are left out."], "structure": {"cell": {"a": 4.446, "b": 4.582, "c": 11.69}, "sites": [["Sr", "1a", 0, 0, 0], ["Sr", "1b", 0, 0.5, 0.4675], ["Sr", "1c", 0.5, 0, 0.6971], ["Sr", "1d", 0.5, 0.5, 0.2031], ["Rh", "1a", 0, 0, 0.2901], ["Zn", "1b", 0, 0.5, 0.7896], ["Zn", "1c", 0.5, 0, 0.3913], ["Zn", "1d", 0.5, 0.5, 0.8993]], "relaxed_in": "r²SCAN", "starting_structure": "a calculated one from the Alexandria database"}, "values": {"plasma_frequency_eV": 3.16, "rms_fermi_velocity_1e5_m_per_s": 4.48, "resistivity_times_mean_free_path_1e-16_ohm_m2": 23.8, "lowest_plasma_frequency_eV": 1.87, "highest_plasma_frequency_eV": 4.19, "resistivity_times_mean_free_path_along_best_axis_1e-16_ohm_m2": 15.1, "resistivity_times_mean_free_path_along_worst_axis_1e-16_ohm_m2": 53.9}, "ground_state": {"method": "r²SCAN", "program": "dft", "energy_above_hull_meV_per_atom": 25, "magnetic_order": "none"}, "notes_on_the_results": {"notes": ["The plasma frequency is 4.19 eV along a, 2.99 along b and 1.87 along c, with a root mean square of 3.16. On their own k-mesh, these sums have 0.57 states per eV and atom at the Fermi level.", "The resistivity times λ is 15.1 × 10⁻¹⁶ Ω m² along a, 24.3 along b and 53.9 along c, with a harmonic mean of 23.8."]}, "run_times": {"this_property": ["r²SCAN single point with band energies (8 atoms, 196 k-points, bands at 72 k-points): 30 s on 4 vCPUs (AMD EPYC).", "r²SCAN single point with band energies, 6 runs (8 atoms, 196 k-points): from 12 s (bands at 168 k-points) to 36 s (bands at 1,045 k-points) on 16 vCPUs (AMD EPYC), summing to 2.2 min.", "BoltzTraP2, band interpolation and Boltzmann transport, 4 runs (8 atoms, 6 bands): from 3 s (72 irreducible k-points) to 7 s (1,045 irreducible k-points) on 4 vCPUs (AMD EPYC), summing to 17 s.", "Together these used 38 vCPU-minutes."]}}